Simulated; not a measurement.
{"formula": "C6H3N2SBr", "space_group": "P-1", "property": "point defect", "of": {"defect": "C vacancy", "site": ["C", "2i", 0.1914, 0.2553, 0.0927]}, "method": {"name": "HSE06 supercell at one k-point, with the atoms held where r²SCAN+rVV10 left them after a search in PBEsol, and corrected for its size", "program": "VASP 6.6.1, with our DFT code for the band gap and the permittivities, and pydefect 0.10.1 for the correction"}, "notes": ["VASP then ran HSE06 on one of the defect's structures and on the perfect cell, with the atoms held. Those are the states that were stable in r²SCAN or might become so, and the hybrid hasn't tested any other charge. The valence-band top is the perfect cell's highest level, moved by r²SCAN's step from its k-point to the true top, and the gap of 3.2 eV is HSE06's by our DFT code.", "Only the nearest neighbours are listed, so longer bonds may be left out.", "The remaining notes are on the crystal's structure and ground state.", "In a crystal of molecules, the gap in r²SCAN+rVV10 was typically 35 to 45% narrower than by G₀W₀ in our tests."], "caution": "Some of these results are doubtful; see the notes after them.", "values": {"host_band_gap_eV": 3.25, "stable_charges": [0], "further_charges_may_be_stable": true, "transition_levels": []}, "structure": {"cell": {"a": 6.982, "b": 7.142, "c": 7.582, "alpha": 68.84, "beta": 76.25, "gamma": 69.36}, "sites": [["C", "2i", 0.1661, 0.0702, 0.2378], ["C", "2i", 0.1914, 0.2553, 0.0927], ["C", "2i", 0.2012, 0.8892, 0.1953], ["C", "2i", 0.2539, 0.2609, 0.9057], ["C", "2i", 0.2625, 0.8874, 0.0043], ["C", "2i", 0.2908, 0.0762, 0.8589], ["H", "2i", 0.1224, 0.0733, 0.3839], ["H", "2i", 0.1641, 0.3949, 0.1322], ["H", "2i", 0.2769, 0.4016, 0.7961], ["N", "2i", 0.3053, 0.7253, 0.9374], ["N", "2i", 0.3563, 0.0499, 0.6852], ["S", "2i", 0.378, 0.8088, 0.7125], ["Br", "2i", 0.1789, 0.6375, 0.3869]], "relaxed_in": "r²SCAN+rVV10", "starting_structure": "a measured one from the Crystallography Open Database"}, "ground_state": {"method": "r²SCAN+rVV10", "program": "our DFT code", "energy_above_hull_meV_per_atom": 332, "magnetic_order": "none"}, "notes_on_the_results": {"notes": ["Charges from +2 to −2 were calculated, in a supercell of 104 atoms whose images lie 11.3 Å apart. There, at one mean-value k-point, away from Γ, VASP relaxed nine defect structures with PBEsol, and then, with r²SCAN+rVV10, the best at each charge that the defect held. A relaxation stops, often at its first step in the second functional, once it is predicted to gain under 4 meV more in the first or 8 meV in the second, and that gain is counted. One that runs out of steps may have up to 50 meV left. The size correction (after Kumagai and Oba) uses a static permittivity of 2.6 to 4.1 by axis. Of three sites it is on the one that is lowest at a charge of 0, by 0.27 and 3.21 eV in PBEsol. Its other charges were started only there, and on another site its levels may differ. Of the six sites that C has, only three were calculated.", "The defect seems to be neutral at every Fermi level, with no level found in the gap. No positive state was found to be stable in the gap. No negative state was found to be stable in the gap.", "Counting from the valence-band top, the study from r²SCAN+rVV10's energies, in the same gap, has no level in the gap.", "At a charge of 0, one H atom nearby moves 1.7 Å, and then has 1 C at 1.10 Å, while one other H atom moves 1.6 Å, and 3 atoms have between them formed 1 C–H bond of 1.10 Å and 1 C–C bond of 1.52 Å.", "The study in r²SCAN has these doubts, which the hybrid hasn't tested. A separate search, for the crystal's doping limits, found this defect lower, with a formation energy at the valence-band top of 3.49 eV at a charge of −1, though perhaps on another site. So a stable charge or a level may be missing or wrong here.", "HSE06 often makes so wide a gap too narrow, by a few tenths of an eV or, in the widest, by over 2 eV, so levels may lie further from one edge or both than is given, and one just inside the true gap may be missed."], "on_the_method": {"known_error": "This sort of defect wasn't checked systematically, but donors' levels deeper than 0.1 eV were 0.3 eV from measured ones on average, and anion vacancies' 0.5 eV."}}, "run_times": {"this_property": ["Our DFT code, r²SCAN single point, 2 runs (26 atoms): 5 s (36 k-points) and 12 s (120 k-points) on 16 vCPUs (AMD EPYC).", "Our DFT code, r²SCAN single point with band energies, 4 runs (26 atoms): from 7 s (36 k-points, bands at 44 k-points) to 12 s (36 k-points, bands at 145 k-points) on 16 vCPUs, summing to 36 s.", "Our DFT code, HSE06 single point with band energies (26 atoms, 36 k-points, bands at 3 k-points): 2.4 min on 16 vCPUs (Intel Xeon).", "Our DFT code, r²SCAN DFPT Γ-point phonons, permittivity and Born charges with their ground state (26 atoms, 48 k-points, further k-points of its own for the field's response): 69 s on 16 vCPUs (Intel Xeon).", "pydefect, finite-size charge corrections, 6 runs: 2 to 3 s each on 4 vCPUs (AMD EPYC), summing to 13 s.", "Its runs, timed or not, include those on the perfect crystal, and the semilocal search for the defect's structures."]}}